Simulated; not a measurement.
{"formula": "Sr0.7Ca1.3CuO3", "space_group": "Immm", "property": "random alloy", "of": {"alloy": "(Sr1-xCax)2CuO3", "x": 0.65}, "method": {"name": "r²SCAN on a special quasirandom cell of 60 atoms, at 0 K and without the entropy of mixing; the gap is HSE06's without spin–orbit coupling, from that cell's highest filled level to its lowest empty one", "program": "The DFT code, and icet 4.0 for the arrangement", "known_error": "In our tests on nine magnetic oxides of copper, HSE06's gap was always wider than the measured one, by 1.4 eV on average."}, "notes": ["The gap is that of one small arrangement, whose outermost levels may lie on a few atoms, so it can differ in a larger cell.", "Without a U, r²SCAN's gap in a compound with moments on an open d shell can be several times too narrow, or missing.", "r²SCAN can choose the wrong magnetic order for an end member, or give one to a crystal that really has none.", "The distances are means over each shared site's 7 nearest atoms.", "Our list of phases has no other structure of this formula, so none was compared."], "values": {"band_gap_eV": 3.22, "mixing_energy_meV_per_atom": 14.1, "interaction_parameter_eV_per_shared_site": 0.186, "formation_energy_eV_per_atom": -2.369, "net_spin_moment_μB_per_atom": 0.0, "mean_sizes_of_spin_moments_in_atomic_spheres_μB": {"Cu": 0.47}, "density_g_per_cm3": 4.74, "volume_Å3_per_atom": 13.14, "volume_above_vegards_law_percent": 0.2, "mean_nearest_neighbour_distances_Å": {"Sr–O": 2.55, "Ca–O": 2.48}}, "structure": {"cell": {"a": 3.344, "b": 3.826, "c": 12.323}, "sites": [[{"Sr": 0.35, "Ca": 0.65}, "4i", 0, 0, 0.3513], ["Cu", "2a", 0, 0, 0], ["O", "2d", 0.5, 0, 0.5], ["O", "4i", 0, 0, 0.1583]], "relaxed_in": "r²SCAN", "starting_structure": "one between the relaxed Sr2CuO3 and Ca2CuO3, both begun in the structure of Sr2CuO3, which is a measured one from the Crystallography Open Database"}, "ground_state": {"method": "r²SCAN", "program": "dft", "energy_above_hull_meV_per_atom": 14}, "notes_on_the_results": {"notes": ["The cell's spins were started in the antiferromagnetic order that was found for Ca2CuO3. No other start was tried, so a lower state may exist, and a real alloy's spins may be disordered. The mixing energy is taken from each end member's own lowest state, which for Sr2CuO3 is antiferromagnetic.", "The structure is the supercell's average, in Sr2CuO3's symmetry, and the atoms lie up to 0.18 Å from its sites. A learned potential took the relaxation's first steps, and DFT finished it.", "The formation energy is relative to fcc Ca, fcc Sr (ferromagnetic in r²SCAN, unlike the real metal; the moments lower it by about 8 meV per atom), fcc Cu and O₂ molecules."]}, "run_times": {"this_property": ["r²SCAN single point, 23 runs: from 4 s (6 atoms, 336 k-points, light settings) to 14 s (12 atoms, 196 k-points, spin-polarised, light settings) on 4 vCPUs, summing to 2.9 min.", "r²SCAN single point, 10 runs (spin-polarised): from 5 s (12 atoms, 200 k-points, light settings) to 2.5 min (60 atoms, 48 k-points) on 16 vCPUs (AMD EPYC), summing to 4.1 min.", "r²SCAN relaxation, 4 runs: from 10 s (6 atoms, 480 k-points, 5 steps) to 16 s (12 atoms, 60 k-points, spin-polarised, 6 steps) on 4 vCPUs, summing to 49 s.", "r²SCAN relaxation, 7 runs: from 8 s (6 atoms, 1,125 k-points, 5 steps) to 95 s (60 atoms, 18 k-points, spin-polarised, 4 steps) on 16 vCPUs (AMD EPYC), summing to 2.5 min.", "r²SCAN single point with band energies, 8 runs (spin-polarised): from 14 s (12 atoms, 240 k-points, bands at 15 k-points) to 8.0 min (60 atoms, 48 k-points, bands at 70 k-points) on 16 vCPUs (AMD EPYC), summing to 22 min.", "The learned potential PET-MAD, first guess at the structure, which DFT may not use (6 atoms): 10 s on 4 vCPUs (AMD EPYC).", "The learned potential PET-OMat, relaxations of the shaken end members, with the choice of their supercell (60 atoms): 21 s on 4 vCPUs (Intel Xeon).", "icet and the learned potential PET-OMat, search for a special quasirandom structure, and its relaxation to start DFT from (60 atoms): 20 s on 4 vCPUs (Intel Xeon).", "HSE06 single point with band energies (60 atoms, 8 k-points, bands at 6 k-points, spin-polarised): 7.3 min on 32 vCPUs (AMD EPYC).", "Together these used 12 vCPU-hours.", "Its runs, timed or not, include those on its pure end members."]}}